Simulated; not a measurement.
{"series": "on hydroxylated wurtzite ZnO(0001), with 5.6 bridging OH per nm²: MCl₃ binds at O–H and loses Cl as HCl", "what_changes": "the central atom M", "about": "These values are gathered from the members' own records, and the series may have further members that aren't given here. A pair of members is compared in the methods that have both. The methods disagree on it if two put it in opposite orders, each by more than any stated margin, and it's otherwise too close to tell if one is within that margin. Signs are counted likewise. A percentage is null where the mean size is within the margin. Agreement between methods doesn't show that they're right.", "quantities": [{"quantity": "the barrier from the lowest earlier minimum on the surface to the saddle, in eV", "methods_and_checks": ["Plane-wave PAW DFT on slabs in the DFT code, with no zero-point terms. A learned potential proposed the structures, r²SCAN+rVV10 converged them, and any other method is a single point on those. This sort of step missed our check against measurements. Against 4 measured apparent activation energies, of silanes with silica's OH and of water with Al–CH₃, with zero-point terms added, r²SCAN+rVV10 was off by 0.27 eV on average (31% of their mean size), and too low in 2. On the same structures the error was 0.26 eV (30%) in HSE06-D3(BJ), 0.28 eV (33%) in rev-vdW-DF2, 0.48 eV (56%) in RPBE. Of 5 differences over 0.3 eV between those cases, r²SCAN+rVV10 had the right sign in 3, and was off by 0.45 eV (55%) on average. One reference was measured in supercritical CO₂, and one is our slope through two measured rates. No barrier of a metal precursor, or on a nitride, was checked. As a rough test of energies, one molecule's ligand exchanges in r²SCAN+rVV10 released this share of a whole cycle's measured heat, which includes the film's condensation: 72% for Al₂O₃. RPBE has no dispersion term, so can put a state that dispersion binds, as it does a large adsorbed molecule, far too high. The methods' agreement is therefore also counted without it."], "members": [{"member": "Al (monomer)", "note": "Its own record lists a doubt. Its barrier is out of a deeper well, in which a ligand has passed to the surface. ", "r²SCAN+rVV10": 2.23, "HSE06-D3(BJ)": 2.39, "rev-vdW-DF2": 2.11, "RPBE": 2.08, "ωB97M-V": 2.2}, {"member": "Ga (monomer)", "note": "Its own record lists a doubt. Its barrier is out of a deeper well, in which a ligand has passed to the surface. Its saddle is very loose, or another motion's.", "r²SCAN+rVV10": 1.99, "HSE06-D3(BJ)": 2.09, "rev-vdW-DF2": 1.84, "RPBE": 1.79, "ωB97M-V": 2.0}], "agreement": {"margin": 0.03, "all methods but RPBE": {"on_each_member's_sign": {"agree": 2, "disagree": 0}, "on_each_pair's_order": {"agree": 1, "disagree": 0}}, "all methods": {"on_each_member's_sign": {"agree": 2, "disagree": 0}, "on_each_pair's_order": {"agree": 1, "disagree": 0}}, "HSE06-D3(BJ) against r²SCAN+rVV10": {"on_each_member's_sign": {"agree": 2, "disagree": 0}, "on_each_pair's_order": {"agree": 1, "disagree": 0}, "mean_difference": 0.13, "mean_absolute_difference_as_percent_of_the_mean_size": 6.2, "mean_absolute_difference_in_changes_between_members_as_percent_of_their_mean_size": 25.0}, "rev-vdW-DF2 against r²SCAN+rVV10": {"on_each_member's_sign": {"agree": 2, "disagree": 0}, "on_each_pair's_order": {"agree": 1, "disagree": 0}, "mean_difference": -0.135, "mean_absolute_difference_as_percent_of_the_mean_size": 6.4, "mean_absolute_difference_in_changes_between_members_as_percent_of_their_mean_size": 12.5}, "ωB97M-V against r²SCAN+rVV10": {"on_each_member's_sign": {"agree": 2, "disagree": 0}, "on_each_pair's_order": {"agree": 1, "disagree": 0}, "mean_difference": -0.01, "mean_absolute_difference_as_percent_of_the_mean_size": 0.9, "mean_absolute_difference_in_changes_between_members_as_percent_of_their_mean_size": 16.7}, "RPBE against r²SCAN+rVV10": {"on_each_member's_sign": {"agree": 2, "disagree": 0}, "on_each_pair's_order": {"agree": 1, "disagree": 0}, "mean_difference": -0.175, "mean_absolute_difference_as_percent_of_the_mean_size": 8.3, "mean_absolute_difference_in_changes_between_members_as_percent_of_their_mean_size": 20.8}}}, {"quantity": "the largest rise on the whole way from the reactants to the products, any desorption included, in eV", "methods_and_checks": ["Plane-wave PAW DFT on slabs in the DFT code, with no zero-point terms. A learned potential proposed the structures, r²SCAN+rVV10 converged them, and any other method is a single point on those. This sort of step missed our check against measurements. Against 4 measured apparent activation energies, of silanes with silica's OH and of water with Al–CH₃, with zero-point terms added, r²SCAN+rVV10 was off by 0.27 eV on average (31% of their mean size), and too low in 2. On the same structures the error was 0.26 eV (30%) in HSE06-D3(BJ), 0.28 eV (33%) in rev-vdW-DF2, 0.48 eV (56%) in RPBE. Of 5 differences over 0.3 eV between those cases, r²SCAN+rVV10 had the right sign in 3, and was off by 0.45 eV (55%) on average. One reference was measured in supercritical CO₂, and one is our slope through two measured rates. No barrier of a metal precursor, or on a nitride, was checked. As a rough test of energies, one molecule's ligand exchanges in r²SCAN+rVV10 released this share of a whole cycle's measured heat, which includes the film's condensation: 72% for Al₂O₃. RPBE has no dispersion term, so can put a state that dispersion binds, as it does a large adsorbed molecule, far too high. The methods' agreement is therefore also counted without it."], "members": [{"member": "Al (monomer)", "note": "Its own record lists a doubt. Its barrier is out of a deeper well, in which a ligand has passed to the surface. ", "r²SCAN+rVV10": 2.23, "HSE06-D3(BJ)": 2.39, "rev-vdW-DF2": 2.11, "RPBE": 2.08, "ωB97M-V": 2.2}, {"member": "Ga (monomer)", "note": "Its own record lists a doubt. Its barrier is out of a deeper well, in which a ligand has passed to the surface.", "r²SCAN+rVV10": 2.5, "HSE06-D3(BJ)": 2.59, "rev-vdW-DF2": 2.24, "RPBE": 1.79, "ωB97M-V": 2.49}], "agreement": {"margin": 0.03, "all methods but RPBE": {"on_each_member's_sign": {"agree": 2, "disagree": 0}, "on_each_pair's_order": {"agree": 1, "disagree": 0}}, "all methods": {"on_each_member's_sign": {"agree": 2, "disagree": 0}, "on_each_pair's_order": {"agree": 0, "disagree": 1}}, "HSE06-D3(BJ) against r²SCAN+rVV10": {"on_each_member's_sign": {"agree": 2, "disagree": 0}, "on_each_pair's_order": {"agree": 1, "disagree": 0}, "mean_difference": 0.125, "mean_absolute_difference_as_percent_of_the_mean_size": 5.3, "mean_absolute_difference_in_changes_between_members_as_percent_of_their_mean_size": 25.9}, "rev-vdW-DF2 against r²SCAN+rVV10": {"on_each_member's_sign": {"agree": 2, "disagree": 0}, "on_each_pair's_order": {"agree": 1, "disagree": 0}, "mean_difference": -0.19, "mean_absolute_difference_as_percent_of_the_mean_size": 8.0, "mean_absolute_difference_in_changes_between_members_as_percent_of_their_mean_size": 51.9}, "ωB97M-V against r²SCAN+rVV10": {"on_each_member's_sign": {"agree": 2, "disagree": 0}, "on_each_pair's_order": {"agree": 1, "disagree": 0}, "mean_difference": -0.02, "mean_absolute_difference_as_percent_of_the_mean_size": 0.8, "mean_absolute_difference_in_changes_between_members_as_percent_of_their_mean_size": 7.4}, "RPBE against r²SCAN+rVV10": {"on_each_member's_sign": {"agree": 2, "disagree": 0}, "on_each_pair's_order": {"agree": 0, "disagree": 1}, "mean_difference": -0.43, "mean_absolute_difference_as_percent_of_the_mean_size": 18.2, "mean_absolute_difference_in_changes_between_members_as_percent_of_their_mean_size": 207.4}}}, {"quantity": "the adsorption energy, in eV", "methods_and_checks": ["Plane-wave PAW DFT on slabs in the DFT code, with no zero-point terms. A learned potential proposed the structures, r²SCAN+rVV10 converged them, and any other method is a single point on those. This sort of step missed our check against measurements. Against 4 measured apparent activation energies, of silanes with silica's OH and of water with Al–CH₃, with zero-point terms added, r²SCAN+rVV10 was off by 0.27 eV on average (31% of their mean size), and too low in 2. On the same structures the error was 0.26 eV (30%) in HSE06-D3(BJ), 0.28 eV (33%) in rev-vdW-DF2, 0.48 eV (56%) in RPBE. Of 5 differences over 0.3 eV between those cases, r²SCAN+rVV10 had the right sign in 3, and was off by 0.45 eV (55%) on average. One reference was measured in supercritical CO₂, and one is our slope through two measured rates. No barrier of a metal precursor, or on a nitride, was checked. As a rough test of energies, one molecule's ligand exchanges in r²SCAN+rVV10 released this share of a whole cycle's measured heat, which includes the film's condensation: 72% for Al₂O₃. RPBE has no dispersion term, so can put a state that dispersion binds, as it does a large adsorbed molecule, far too high. The methods' agreement is therefore also counted without it."], "members": [{"member": "Al (monomer)", "note": "Its own record lists a doubt. In its adsorbed state a bond of the surface's own has already changed. Its barrier is out of a deeper well, in which a ligand has passed to the surface. ", "r²SCAN+rVV10": -3.76, "HSE06-D3(BJ)": -3.95, "rev-vdW-DF2": -3.29, "RPBE": -2.17, "ωB97M-V": -3.78}, {"member": "Ga (monomer)", "note": "Its own record lists a doubt. In its adsorbed state a bond of the surface's own has already changed. Its barrier is out of a deeper well, in which a ligand has passed to the surface.", "r²SCAN+rVV10": -3.12, "HSE06-D3(BJ)": -3.25, "rev-vdW-DF2": -2.69, "RPBE": -1.64, "ωB97M-V": -3.05}], "agreement": {"margin": 0.03, "all methods but RPBE": {"on_each_member's_sign": {"agree": 2, "disagree": 0}, "on_each_pair's_order": {"agree": 1, "disagree": 0}}, "all methods": {"on_each_member's_sign": {"agree": 2, "disagree": 0}, "on_each_pair's_order": {"agree": 1, "disagree": 0}}, "HSE06-D3(BJ) against r²SCAN+rVV10": {"on_each_member's_sign": {"agree": 2, "disagree": 0}, "on_each_pair's_order": {"agree": 1, "disagree": 0}, "mean_difference": -0.16, "mean_absolute_difference_as_percent_of_the_mean_size": 4.7, "mean_absolute_difference_in_changes_between_members_as_percent_of_their_mean_size": 9.4}, "rev-vdW-DF2 against r²SCAN+rVV10": {"on_each_member's_sign": {"agree": 2, "disagree": 0}, "on_each_pair's_order": {"agree": 1, "disagree": 0}, "mean_difference": 0.45, "mean_absolute_difference_as_percent_of_the_mean_size": 13.1, "mean_absolute_difference_in_changes_between_members_as_percent_of_their_mean_size": 6.2}, "ωB97M-V against r²SCAN+rVV10": {"on_each_member's_sign": {"agree": 2, "disagree": 0}, "on_each_pair's_order": {"agree": 1, "disagree": 0}, "mean_difference": 0.025, "mean_absolute_difference_as_percent_of_the_mean_size": 1.3, "mean_absolute_difference_in_changes_between_members_as_percent_of_their_mean_size": 14.1}, "RPBE against r²SCAN+rVV10": {"on_each_member's_sign": {"agree": 2, "disagree": 0}, "on_each_pair's_order": {"agree": 1, "disagree": 0}, "mean_difference": 1.54, "mean_absolute_difference_as_percent_of_the_mean_size": 44.6, "mean_absolute_difference_in_changes_between_members_as_percent_of_their_mean_size": 17.2}}}, {"quantity": "the reaction energy, in eV", "methods_and_checks": ["Plane-wave PAW DFT on slabs in the DFT code, with no zero-point terms. A learned potential proposed the structures, r²SCAN+rVV10 converged them, and any other method is a single point on those. This sort of step missed our check against measurements. Against 4 measured apparent activation energies, of silanes with silica's OH and of water with Al–CH₃, with zero-point terms added, r²SCAN+rVV10 was off by 0.27 eV on average (31% of their mean size), and too low in 2. On the same structures the error was 0.26 eV (30%) in HSE06-D3(BJ), 0.28 eV (33%) in rev-vdW-DF2, 0.48 eV (56%) in RPBE. Of 5 differences over 0.3 eV between those cases, r²SCAN+rVV10 had the right sign in 3, and was off by 0.45 eV (55%) on average. One reference was measured in supercritical CO₂, and one is our slope through two measured rates. No barrier of a metal precursor, or on a nitride, was checked. As a rough test of energies, one molecule's ligand exchanges in r²SCAN+rVV10 released this share of a whole cycle's measured heat, which includes the film's condensation: 72% for Al₂O₃. RPBE has no dispersion term, so can put a state that dispersion binds, as it does a large adsorbed molecule, far too high. The methods' agreement is therefore also counted without it."], "members": [{"member": "Al (monomer)", "note": "Its own record lists a doubt. In RPBE another of its products lies lower. Its barrier is out of a deeper well, in which a ligand has passed to the surface. ", "r²SCAN+rVV10": -2.29, "HSE06-D3(BJ)": -2.44, "rev-vdW-DF2": -2.06, "RPBE": -1.51, "ωB97M-V": -2.3}, {"member": "Ga (monomer)", "note": "Its own record lists a doubt. Its barrier is out of a deeper well, in which a ligand has passed to the surface.", "r²SCAN+rVV10": -1.43, "HSE06-D3(BJ)": -1.54, "rev-vdW-DF2": -1.18, "RPBE": -0.64, "ωB97M-V": -1.4}], "agreement": {"margin": 0.03, "all methods but RPBE": {"on_each_member's_sign": {"agree": 2, "disagree": 0}, "on_each_pair's_order": {"agree": 1, "disagree": 0}}, "all methods": {"on_each_member's_sign": {"agree": 2, "disagree": 0}, "on_each_pair's_order": {"agree": 1, "disagree": 0}}, "HSE06-D3(BJ) against r²SCAN+rVV10": {"on_each_member's_sign": {"agree": 2, "disagree": 0}, "on_each_pair's_order": {"agree": 1, "disagree": 0}, "mean_difference": -0.13, "mean_absolute_difference_as_percent_of_the_mean_size": 7.0, "mean_absolute_difference_in_changes_between_members_as_percent_of_their_mean_size": 4.7}, "rev-vdW-DF2 against r²SCAN+rVV10": {"on_each_member's_sign": {"agree": 2, "disagree": 0}, "on_each_pair's_order": {"agree": 1, "disagree": 0}, "mean_difference": 0.24, "mean_absolute_difference_as_percent_of_the_mean_size": 12.9, "mean_absolute_difference_in_changes_between_members_as_percent_of_their_mean_size": 2.3}, "ωB97M-V against r²SCAN+rVV10": {"on_each_member's_sign": {"agree": 2, "disagree": 0}, "on_each_pair's_order": {"agree": 1, "disagree": 0}, "mean_difference": 0.01, "mean_absolute_difference_as_percent_of_the_mean_size": 1.1, "mean_absolute_difference_in_changes_between_members_as_percent_of_their_mean_size": 4.7}, "RPBE against r²SCAN+rVV10": {"on_each_member's_sign": {"agree": 2, "disagree": 0}, "on_each_pair's_order": {"agree": 1, "disagree": 0}, "mean_difference": 0.785, "mean_absolute_difference_as_percent_of_the_mean_size": 42.2, "mean_absolute_difference_in_changes_between_members_as_percent_of_their_mean_size": 1.2}}}]}